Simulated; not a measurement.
{"title": "F• breaking the last Ge–Ge back bond of (*Ge)GeF₃, on Ge(100)-(2×1), with one H on each dimer atom (after 2 HF)", "sort": "a radical's attack on the last back bond", "process": "chemical etching, by neutral molecules or atoms in a vacuum, with no ions, light or solvent", "equation": "(*Ge)GeF₃ + F(g) → *Ge• + GeF₄(g)", "notation": "A star marks an atom that is bound to the rest of the solid, a dot a dangling bond, and (g) one molecule or atom in the gas.", "surface": "Ge(100)-(2×1), with one H on each dimer atom. On the reacting Ge atom, F took the place of H. The surface had already been through (*Ge)₂(*GeH)GeF + HF(g) → (*Ge)₂GeF₂ + *GeH₂. Then came (*Ge)₂GeF₂ + HF(g) → (*Ge)GeF₃ + *GeH. Each earlier step gave the lowest such product that a search found, whatever its barrier.", "molecules": ["F, fluorine atom"], "series": [{"series": "A radical breaks one of a surface atom's bonds (the etchant: F; the atom's end groups: F₃; the atom's bonds to the solid: 1; the atom that the radical attacks: the reacting one; the earlier steps: 2 × HF; the kind of bond: one to the solid)", "what_changes": "the surface and its site", "here": "Ge(100)-(2×1), with one H on each dimer atom; site 1; (*Ge)GeF₃; bond to *Ge (a back bond)"}, {"series": "A radical breaks one of a surface atom's bonds (the etchant: F; the surface: Ge(100)-(2×1), with one H on each dimer atom; the site: 1; the atom's end groups at first: F; the atom that the radical attacks: the reacting one; the kind of bond: one to the solid; the earlier steps' gas: HF)", "what_changes": "the number of earlier steps on that atom, and where an atom has unlike bonds the one that breaks", "here": "2, (*Ge)GeF₃, bond to *Ge (a back bond)"}, {"series": "A radical breaks one of a surface atom's bonds (the etchant: X; the surface: Ge(100)-(2×1), with one H on each dimer atom; the site: 1; the bond: to *Ge (a back bond); the atom's end groups: X₃; the atom's bonds to the solid: 1; the atom that the radical attacks: the reacting one; the earlier steps: 2 × HX)", "what_changes": "the halogen X", "here": "F"}], "method": {"slab": "The slab was cut from the bulk crystal, with 7 atomic layers and an H-capped back. The lowest 2 layers and their H are held. For this record DFT relaxed all but the 32 held atoms of the slab's 84 (Ge₅₆H₂₅F₃), in a periodic cell of 11.31 by 11.31 Å at 90° (1.28 nm²) that is 27.5 Å high.", "dft": "Plane-wave PAW DFT, with a cutoff of 570 eV (around which the plane waves fade out), a 2×2 mesh of k-points shifted from Γ by 0.5 and 0.5 of a step, Gaussian smearing of 0.01 eV and a dipole correction. Each gas is one molecule in a box, at the same cutoff. Structures were converged on r²SCAN+rVV10's own forces, to 0.03 eV/Å unless a doubt says otherwise, by our optimiser, in which a learned potential only chooses the next point. Each energy is then a single point with a search for lower electronic states, magnetic ones included. The values in HSE06-D3(BJ), rev-vdW-DF2 and RPBE are such single points on r²SCAN+rVV10's structures, and not those methods' own minima or saddles. RPBE has no dispersion term, so can put a state that dispersion binds, as it does a large adsorbed molecule, far too high.", "search": "Paths were searched with the potential PET-MAD (PET-MAD-S 1.6, learned from r²SCAN without spin), with D3(BJ) added. From 1 choice of reacting atoms it relaxed 80 poses with the bonds half made, tried to climb from 1 of them to saddles, and drove the bonds from 26 other starts, and found 0 paths. The lowest paths, if any, were then tried in DFT. Each saddle has a negative curvature in DFT, and was followed down on both sides. A lower path, or another reaction altogether, may exist. Beside those counts, a second search from 21 new starts, with another learned potential, offered DFT one further path. Paths that begin after some other reaction were refused. The lowest product was also sought by a second search, from new starts. DFT's best path from those searches began with the radical already bound, with its top at -2.87 eV from the reactants apart in r²SCAN+rVV10. In a further try DFT led the etchant to the bond along 5 open lines, which PET-MAD had helped to choose. On a line, one of the etchant's atoms was held near points 0.2 Å apart while the rest relaxed roughly, and was then let go. Saddles were sought freely from the humps of any line that ended as asked. Of 5 starts, 4 gave the step's new bonds with no other change, and 1 took the etchant to another atom or bond. The path that is given came from that try.", "zero_point_terms": "They are harmonic, from the vibrations of 10 atoms at and around the reacting bonds, with all the others held.", "warnings": "The optimiser's points go through the program's interface for dynamics, which can warn of a trajectory's energy whenever the search jumps to an unrelated structure. A real change of electronic state at a given structure shows against its single point, and is then listed as a doubt."}, "known_errors": ["For five abstractions of H from silanes and germane by H or Br atoms in the gas, whose measured activation energies are 0.03 to 0.22 eV, r²SCAN+rVV10 and HSE06-D3(BJ) gave no barrier, and CCSD(T) on r²SCAN+rVV10's paths was 67% too low, so all missed our mark. The highest step of one atom's removal didn't predict the measured activation energies of eight whole etches of Si and SiO₂, and missed our mark. Three of those, all by halogens or their atoms, had a stage for which no path to a stable product was found, and the other five were off by 0.8 eV on average (about 80%).", "In a random 44 steps with a whole barrier, a harder search from another seed moved that by a mean 0.04 eV (3%), and lowered no highest saddle by over 0.05 eV, but in two it found only a barrier 0.3 or 0.5 eV (5 or 48%) higher. Of eight with a partial or stray path, it lowered one by 1.05 eV (75% of those barriers' mean). Of 11 with no barrier, it gave a saddle in one. ", "Energies are electronic ones, extrapolated to no smearing, with no zero-point, thermal or entropy terms and no spin–orbit coupling. They hold for this slab and coverage, and the slab's size wasn't varied for this case.", "A surface that earlier steps prepared may not be in its lowest form. ", "The earlier steps leave the group in a pit, where its neighbours' new atoms can press on it, and its leaving relieves that strain. ", "A radical's barrier depends on the side from which it comes, and even a harder search can miss the best side. "], "doubts": ["Semilocal DFT spreads an unpaired electron too widely, which usually lowers a radical's barriers, and can remove them.", "Some of these results are doubtful; see the notes after them."], "reacting_bonds": {"mechanism_searched": "The radical binds to the reacting Ge atom, and the bond parts. An attack on the bond's other atom is another step.", "site_and_mechanism": "directly", "bonds_to_form": ["Ge49–F85"], "bonds_to_break": ["Ge49–Ge41"]}, "outcome": "One saddle was found on the path. The step's largest rise is from the path's start to the products apart. The etchant is already bound at the path's start. DFT had led it there from the gas along one line, which rose by no more than 0.06 eV. A free etchant may well be drawn to another atom first.", "values": [{"quantity": "barrier", "definition": "The energy of the saddle less that of the path's start.", "eV": {"r²SCAN+rVV10": 0.36, "HSE06-D3(BJ)": 0.14, "rev-vdW-DF2": 0.45, "RPBE": 0.31}, "agreement": "The slab's 3 methods with dispersion span 0.31 eV, or 86% of r²SCAN+rVV10's value.", "zero_point_term_to_add_eV": {"r²SCAN+rVV10": 0.0}}, {"quantity": "saddle's energy from the gas", "definition": "The energy of the saddle less that of the reactants apart. It's negative where the saddle lies below the gas's level.", "eV": {"r²SCAN+rVV10": -2.86, "HSE06-D3(BJ)": -2.59, "rev-vdW-DF2": -3.09, "RPBE": -2.73}, "agreement": "The slab's 3 methods with dispersion agree on the sign, and span 0.50 eV, or 17% of r²SCAN+rVV10's value. RPBE, without dispersion, has the same sign as r²SCAN+rVV10.", "zero_point_term_to_add_eV": {"r²SCAN+rVV10": 0.05}}, {"quantity": "reverse barrier, for a part of the step", "definition": "The energy of the saddle less that of the path's end.", "eV": {"r²SCAN+rVV10": 0.1, "HSE06-D3(BJ)": 0.2, "rev-vdW-DF2": 0.05, "RPBE": 0.29}, "agreement": "The slab's 3 methods with dispersion span 0.15 eV.", "zero_point_term_to_add_eV": {"r²SCAN+rVV10": -0.01}}, {"quantity": "largest rise", "definition": "Each method's own largest rise from one state to a later one, between the reactants and the products, among the states that it calculated. In r²SCAN+rVV10 it's from the path's start to the products apart.", "eV": {"r²SCAN+rVV10": 0.65, "HSE06-D3(BJ)": 0.38, "rev-vdW-DF2": 0.68, "RPBE": 0.31}, "agreement": "The slab's 3 methods with dispersion span 0.30 eV, or 46% of r²SCAN+rVV10's value.", "zero_point_term_to_add_eV": {"r²SCAN+rVV10": 0.0}}, {"quantity": "reaction energy", "definition": "The energy of the products apart less that of the reactants apart. It's negative where the step releases energy. The surface after was relaxed from this path's end, and may not be in its lowest form.", "eV": {"r²SCAN+rVV10": -2.57, "HSE06-D3(BJ)": -2.41, "rev-vdW-DF2": -2.87, "RPBE": -3.27}, "agreement": "The slab's 3 methods with dispersion agree on the sign, and span 0.46 eV, or 18% of r²SCAN+rVV10's value. RPBE, without dispersion, has the same sign as r²SCAN+rVV10.", "zero_point_term_to_add_eV": {"r²SCAN+rVV10": 0.05}}, {"quantity": "reaction energy before anything leaves", "definition": "The energy of the path's end less that of the reactants apart.", "eV": {"r²SCAN+rVV10": -2.96, "HSE06-D3(BJ)": -2.79, "rev-vdW-DF2": -3.15, "RPBE": -3.01}, "agreement": "The slab's 3 methods with dispersion agree on the sign, and span 0.36 eV, or 12% of r²SCAN+rVV10's value. RPBE, without dispersion, has the same sign as r²SCAN+rVV10.", "zero_point_term_to_add_eV": {"r²SCAN+rVV10": 0.06}}, {"quantity": "desorption energy of what leaves", "definition": "The energy of the products apart less that of the path's end. It includes the surface's relaxation afterwards, and no barrier to it was searched for.", "eV": {"r²SCAN+rVV10": 0.39, "HSE06-D3(BJ)": 0.38, "rev-vdW-DF2": 0.28, "RPBE": -0.26}, "agreement": "The slab's 3 methods with dispersion agree on the sign, and span 0.11 eV, or 28% of r²SCAN+rVV10's value. RPBE, without dispersion, has the opposite sign to r²SCAN+rVV10.", "zero_point_term_to_add_eV": {"r²SCAN+rVV10": -0.01}}], "notes": ["A separate search over sites and conformers found no product of this equation alone that lies more than 0.05 eV below this path's.", "RPBE's values are less sure, since the program warned of the path's end (changed spin)."], "states": {"about": "All of these are r²SCAN+rVV10's, unless a key names another method. An atom's number is its place in the cell, and a bonded neighbour is any atom within about 1.3 times the sum of the covalent radii, which at a saddle can be a mere contact. Energies count from the surface before the step, with any arriving gas far away. An imaginary wavenumber is from DFT's curvature along a direction that the optimiser's model gave, so its size is a lower limit. Stiff vibrations are the harmonic ones above 1300 cm⁻¹, of the atoms around the reacting bonds alone. Bader's charges are left out where their basins were doubtful, and on a slab with covalent bonds between like atoms, where their signs can mislead. Löwdin's are on another scale, and are too positive by the electrons that their orbitals miss, as their mean shows. Atoms' moments are Hirshfeld's. A slab's gap and edges are those of the whole thin slab at its k-points, surface states and underside included, so they aren't the material's own. Those points omit Γ, so they can overstate even the slab's gap, and serve only to compare states. Where a molecule has no bound empty level, its LUMO is a state of its box. The dipole is the whole cell's, and is positive where its positive end is on top.", "in_order": [{"state": "the surface before the step", "is": "a minimum", "lengths_Å": {"Ge49–Ge41": 2.44}, "stiff_vibrations_per_cm": [2084], "bonded_neighbours_Å": {"Ge41": "Ge49 2.44, Ge56 2.45, Ge36 2.47, Ge33 2.47", "Ge49": "F83 1.73, F81 1.74, F80 1.75, Ge41 2.44"}, "loewdin_charges_e": {"Ge41": -0.04, "Ge49": 1.42, "mean of all atoms": 0.03}, "gap_eV": {"r²SCAN+rVV10": 1.49, "HSE06-D3(BJ)": 1.89}, "band_edges_from_the_vacuum_eV": {"r²SCAN+rVV10": {"highest_filled": -5.47, "lowest_empty": -3.99}, "HSE06-D3(BJ)": {"highest_filled": -5.67, "lowest_empty": -3.78}}, "dipole_e_Å": -0.39}, {"state": "the arriving gas", "is": "an atom of F", "bonded_neighbours_Å": {"F85": "none"}, "loewdin_charges_e": {"F85": 0.0, "mean of all atoms": 0.0}, "moments_muB": {"molecule": 1.0, "F85": 1.0}}, {"state": "the path's start", "is": "a minimum", "energy_eV": -3.22, "lengths_Å": {"Ge49–F85": 1.73, "Ge49–Ge41": 2.48}, "stiff_vibrations_per_cm": [2112], "bonded_neighbours_Å": {"Ge41": "Ge33 2.45, Ge56 2.46, Ge36 2.46, Ge49 2.48", "Ge49": "F85 1.73, F81 1.74, F83 1.80, F80 1.85, Ge41 2.48", "F85": "Ge49 1.73"}, "loewdin_charges_e": {"Ge41": -0.03, "Ge49": 1.58, "F85": -0.49, "mean of all atoms": 0.03}, "gap_eV": {"r²SCAN+rVV10": 0.0, "HSE06-D3(BJ)": 0.0}, "dipole_e_Å": -0.77}, {"state": "the saddle", "is": "a saddle", "energy_eV": -2.86, "lengths_Å": {"Ge49–F85": 1.71, "Ge49–Ge41": 3.04}, "angles_deg": {"Ge41–Ge49–F85": 176}, "imaginary_wavenumber_per_cm": 32, "stiff_vibrations_per_cm": [2075], "bonded_neighbours_Å": {"Ge41": "Ge36 2.46, Ge56 2.46, Ge33 2.47, Ge49 3.04", "Ge49": "F85 1.71, F83 1.71, F81 1.72, F80 1.72, Ge41 3.04", "F85": "Ge49 1.71"}, "loewdin_charges_e": {"Ge41": -0.03, "Ge49": 1.85, "F85": -0.47, "mean of all atoms": 0.03}, "moments_muB": {"cell": 1.0, "Ge41": 0.34}, "gap_eV": {"r²SCAN+rVV10": 0.24, "HSE06-D3(BJ)": 0.55}, "dipole_e_Å": -0.35}, {"state": "the path's end", "is": "a minimum", "energy_eV": -2.96, "lengths_Å": {"Ge49–F85": 1.69, "Ge49–Ge41": 4.46}, "stiff_vibrations_per_cm": [2053], "bonded_neighbours_Å": {"Ge41": "Ge36 2.44, Ge56 2.45, Ge33 2.47", "Ge49": "F85 1.69, F83 1.69, F81 1.69, F80 1.69", "F85": "Ge49 1.69"}, "loewdin_charges_e": {"Ge41": 0.01, "Ge49": 2.0, "F85": -0.45, "mean of all atoms": 0.03}, "moments_muB": {"cell": 1.0, "Ge41": 0.47}, "gap_eV": {"r²SCAN+rVV10": 0.51, "HSE06-D3(BJ)": 0.84}, "dipole_e_Å": -0.06}, {"state": "the surface after the step", "is": "a minimum", "stiff_vibrations_per_cm": [2054], "bonded_neighbours_Å": {"Ge41": "Ge36 2.44, Ge56 2.45, Ge33 2.47"}, "loewdin_charges_e": {"Ge41": 0.0, "mean of all atoms": 0.03}, "moments_muB": {"cell": 1.0, "Ge41": 0.48}, "gap_eV": {"r²SCAN+rVV10": 0.5, "HSE06-D3(BJ)": 0.82}, "band_edges_from_the_vacuum_eV": {"r²SCAN+rVV10": {"highest_filled": -4.68, "lowest_empty": -4.18}, "HSE06-D3(BJ)": {"highest_filled": -4.83, "lowest_empty": -4.01}}, "dipole_e_Å": -0.02}, {"state": "the leaving gas", "is": "a molecule of GeF₄", "lengths_Å": {"Ge49–F85": 1.69}, "bonded_neighbours_Å": {"Ge49": "F83 1.69, F80 1.69, F81 1.69, F85 1.69", "F85": "Ge49 1.69"}, "loewdin_charges_e": {"Ge49": 2.04, "F85": -0.45, "mean of all atoms": 0.05}, "homo_lumo_gap_eV": {"r²SCAN+rVV10": 8.29, "HSE06-D3(BJ)": 9.84}}]}, "structures": {"about": "Positions in Å of the reacting groups and the atoms that hold them, with the vacuum along +z. The minima and saddles are r²SCAN+rVV10's. The slab is periodic in its plane, so two bonded atoms may be printed a cell apart.", "the path's start": "Ge33 2.78 5.64 12.72; Ge36 5.70 2.91 12.60; Ge41 4.20 4.18 14.08; Ge49 4.70 5.50 16.12; Ge56 3.29 2.25 15.29; F80 4.28 7.03 15.17; F81 3.17 5.51 16.96; F83 5.33 3.96 16.83; F85 5.83 6.43 17.06", "the saddle": "Ge33 2.78 5.67 12.70; Ge36 5.69 2.91 12.55; Ge41 4.21 4.17 14.06; Ge49 4.11 5.67 16.70; Ge56 3.34 2.21 15.27; F80 4.51 7.04 15.74; F81 2.48 5.20 16.47; F83 5.30 4.48 17.02; F85 4.01 6.40 18.24", "the path's end": "Ge33 2.82 5.65 12.71; Ge36 5.69 2.87 12.50; Ge41 4.31 4.18 14.02; Ge49 4.99 7.02 17.39; Ge56 3.37 2.30 15.27; F80 5.57 8.39 16.57; F81 3.83 6.20 16.47; F83 6.28 5.99 17.72; F85 4.30 7.51 18.85"}, "notes_on_the_results": {"doubts": ["One of the potential's lowest adsorbed complexes reacted as DFT relaxed it, by this step or another, so there may be a way with no barrier.", "In the path's start the total moment doesn't fit the number of electrons, since levels are partly filled over the k-points. That is no true spin state of one reacting site.", "The program warned of the electronic state or energy of the saddle (changed spin).", "The program warned of the electronic state or energy of the path's end (changed spin)."]}, "run_times": ["r²SCAN+rVV10 relaxation, with the learned potential PET-MAD choosing the steps, 18 runs (80 to 85 atoms): 64 to 3,796 s each on 16 vCPUs (AMD EPYC, AMD EPYC 9755, Intel Xeon, Intel Xeon 6975P-C).", "r²SCAN+rVV10 single point, with a search for lower electronic states, 32 runs (80 to 85 atoms): 116 to 955 s each on 16 vCPUs (AMD EPYC, AMD EPYC 9755, Intel Xeon, Intel Xeon 6975P-C).", "search for the lowest product with the learned potential PET-MAD and D3(BJ), 3 runs (82 to 85 atoms): 82 to 307 s each on 16 vCPUs (AMD EPYC).", "r²SCAN+rVV10 relaxation of a molecule in the DFT code, with the learned potential PET-MAD choosing the steps, 6 runs (1 to 5 atoms): 11 to 50 s each on 8 vCPUs (AMD EPYC, AMD EPYC 9755, Intel Xeon).", "r²SCAN+rVV10 single point of a molecule in the DFT code, with a search for lower electronic states, 6 runs (1 to 5 atoms): 15 to 63 s each on 8 vCPUs (AMD EPYC, AMD EPYC 9755, Intel Xeon).", "relaxations with the learned potential PET-MAD and D3(BJ) (84 atoms): 266 s on 8 vCPUs (AMD EPYC).", "search for the step's paths with the learned potential PET-MAD and D3(BJ), 2 runs (85 atoms): 1,214 to 3,719 s each on 16 vCPUs (Intel Xeon).", "starts for a second search with the learned potential PET-MAD and D3(BJ), 2 runs (85 atoms): 108 to 146 s each on 8 vCPUs (AMD EPYC).", "searches for saddles and their ends with a learned potential, and not DFT, 2 runs (85 atoms): 67 to 100 s each on one shared H100.", "single points on a second search's paths with the learned potential PET-MAD and D3(BJ), 2 runs (85 atoms): 66 s each on 4 vCPUs (AMD EPYC, Intel Xeon).", "r²SCAN+rVV10 search for saddles and their ends in the DFT code, with the learned potential PET-MAD choosing the steps, 3 runs (85 atoms): 3,394 to 17,201 s each on 16 vCPUs (Intel Xeon, Intel Xeon 6975P-C).", "first guesses at the step's saddles with the learned potential PET-MAD and D3(BJ) (85 atoms): 110 s on 16 vCPUs (AMD EPYC).", "relaxations with a learned potential, and not DFT (80 atoms): 4 s on one shared H100.", "checks of the proposed structures with the learned potential PET-MAD and D3(BJ) (85 atoms): 26 s on 8 vCPUs (AMD EPYC).", "rev-vdW-DF2 single point of a molecule in the DFT code, with a search for lower electronic states, 2 runs (1 to 5 atoms): 17 to 19 s each on 8 vCPUs (AMD EPYC, Intel Xeon).", "RPBE single point of a molecule in the DFT code, with a search for lower electronic states, 2 runs (1 to 5 atoms): 8 to 11 s each on 8 vCPUs (AMD EPYC).", "HSE06-D3(BJ) single point of a molecule in the DFT code, with a search for lower electronic states, 2 runs (1 to 5 atoms): 10 to 15 s each on 8 vCPUs (AMD EPYC).", "rev-vdW-DF2 single point, with a search for lower electronic states, 2 runs (84 atoms): 148 to 179 s each on 16 vCPUs (Intel Xeon, Intel Xeon 6975P-C).", "RPBE single point, with a search for lower electronic states, 2 runs (84 atoms): 77 to 136 s each on 16 vCPUs (AMD EPYC, Intel Xeon 6975P-C).", "HSE06-D3(BJ) single point, with a search for lower electronic states, 2 runs (84 atoms): 25 to 35 s each on one H100.", "rev-vdW-DF2 single points on 7 structures in the DFT code, with a search for lower electronic states (85 atoms): 847 s on 16 vCPUs (AMD EPYC).", "RPBE single points on 7 structures in the DFT code, with a search for lower electronic states (85 atoms): 791 s on 16 vCPUs (AMD EPYC).", "HSE06-D3(BJ) single points on 7 structures in the DFT code, with a search for lower electronic states (85 atoms): 219 s on one H100.", "r²SCAN+rVV10 force constants by finite differences in the DFT code, 17 runs (80 to 85 atoms): 934 to 4,252 s each on 16 vCPUs (AMD EPYC, AMD EPYC 9755, Intel Xeon, Intel Xeon 6975P-C).", "r²SCAN+rVV10 force constants by finite differences in the DFT code, 2 runs (1 to 5 atoms): 24 to 125 s each on 8 vCPUs (AMD EPYC, Intel Xeon).", "rev-vdW-DF2 single points on 4 structures in the DFT code, with a search for lower electronic states, 2 runs (85 atoms): 414 to 783 s each on 16 vCPUs (AMD EPYC, Intel Xeon 6975P-C).", "RPBE single points on 4 structures in the DFT code, with a search for lower electronic states, 2 runs (85 atoms): 597 to 818 s each on 16 vCPUs (AMD EPYC, Intel Xeon 6975P-C).", "HSE06-D3(BJ) single points on 4 structures in the DFT code, with a search for lower electronic states, 2 runs (85 atoms): 144 to 149 s each on one H100.", "search for open lines to the bond with the learned potential PET-MAD and D3(BJ) (85 atoms): 799 s on 16 vCPUs (AMD EPYC).", "r²SCAN+rVV10 search for a direct attack in the DFT code, with the learned potential PET-MAD choosing the steps, 5 runs (85 atoms): 3,540 to 5,141 s each on 16 vCPUs (AMD EPYC, Intel Xeon, Intel Xeon 6975P-C)."]}